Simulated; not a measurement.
{"formula": "Na2Fe(SO4)2·2H2O", "space_group": "P2_1/c", "property": "magnetic ground state among collinear orders", "method": {"name": "r²SCAN+U (U = 2.5 eV on Fe)", "program": "dft", "known_error": "On oxides and halides with a U in our tests, it told rightly whether a magnet has a net moment or is an antiferromagnet in 158 of 184, missed measured ordered moments by 0.3 μB on average, and gave an order to 10 of 11 that really have none. Its competing phases and elements may have used one too. Put on one zero, their energies agreed within 0.13 meV per atom in nine of ten, but about one magnetic run in fifty ended in another state."}, "notes": ["The moments are spins alone, and a site's is that within a sphere whose radius is about 0.4 of its atom's shortest bond.", "In our tests on oxides, the gap in r²SCAN with a U missed measured ones by 0.5 eV on average, and was about as often too wide as too narrow."], "caution": "Some of these results are doubtful; see the notes after them.", "values": {"magnetic_order": "antiferromagnetic", "kind_of_order_is_decided_in_this_method": true, "net_moment_μB_per_formula_unit": 0.0, "site_moments_μB": {"Fe": [3.5, -3.5]}, "list_of_orders": [{"order": "the ground state's order (spins opposed in all of the Fe–Fe pairs at 5.45 Å, none at 5.72 Å and half at 7.01 Å)", "energy_meV_per_magnetic_atom": -2.2}, {"order": "spins opposed in all of the Fe–Fe pairs at 5.45 Å, all at 5.72 Å and half at 7.01 Å", "energy_meV_per_magnetic_atom": -2.2}, {"order": "spins opposed in none of the Fe–Fe pairs at 5.45 Å, none at 5.72 Å and all at 7.01 Å", "energy_meV_per_magnetic_atom": 0.0}, {"order": "spins opposed in none of the Fe–Fe pairs at 5.45 Å, none at 5.72 Å and half at 7.01 Å", "energy_meV_per_magnetic_atom": 0.0}, {"order": "parallel spins", "energy_meV_per_magnetic_atom": 0}]}, "structure": {"cell": {"a": 5.72, "b": 12.916, "c": 5.453, "beta": 105.96}, "sites": [["Na", "4e", 0.4243, 0.1175, 0.7464], ["Fe", "2a", 0, 0, 0], ["H", "4e", 0.0927, 0.2044, -0.0027], ["H", "4e", 0.3172, 0.1533, 0.1885], ["S", "4e", 0.223, 0.6175, 0.0734], ["O", "4e", 0.013, 0.1696, 0.4894], ["O", "4e", 0.1886, 0.1402, 0.0299], ["O", "4e", 0.2318, 0.5397, 0.873], ["O", "4e", 0.2661, 0.5609, 0.3225], ["O", "4e", 0.4245, 0.6914, 0.0909]], "relaxed_in": "r²SCAN+U (U = 2.5 eV on Fe)", "starting_structure": "a calculated one from the Materials Project"}, "ground_state": {"method": "r²SCAN+U", "program": "dft", "energy_above_hull_meV_per_atom": 0}, "notes_on_the_results": {"notes": ["By their coarse meshes of k-points, the list's energies can be several meV off.", "Spins are opposed in all of the Fe–Fe pairs at 5.45 Å and in none at 5.72 Å. The spins form (001) layers 2.6 Å apart, two up and two down.", "This is the lowest state found from nine collinear starts. The list's distances and energies, per Fe, are from rougher runs with fewer k-points, on the structure relaxed from parallel spins. With the full k-points, and relaxed only where that promised a gain, this state lies 2.2 meV per Fe below parallel spins. Relaxing this order promised next to no gain, so its structure is the one to which the parallel start relaxed. The list leaves out further states, from 0.0 up.", "The electrons with a U may settle in several states, and this is the lowest that a search found in this cell."]}}